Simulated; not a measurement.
{"formula": "AgPtRhO4", "space_group": "Imma", "property": "elastic stiffness", "method": {"name": "r²SCAN, from the stresses under strains of about 1% with the atoms relaxed, at 0 K", "program": "dft", "known_error": "In our tests of r²SCAN on semiconductors and insulators without moments, the bulk modulus was typically 6% from the measured one (167 crystals), and the shear modulus 4%, mostly too high (57)."}, "notes": ["The constants are the independent ones, in Voigt's notation, with x along a and y in the plane of a and b.", "The first three moduli are a polycrystal's, as Hill's means of Reuss's and Voigt's bounds, and they give the sound speeds and the Debye temperature. The hydrostatic bulk modulus is a single crystal's, in the limit of zero pressure. The minimum conductivity is Cahill's estimate of what vibrations alone would carry in the same solid fully disordered, at high temperature, and isn't the crystal's.", "An elastically stable crystal can still have unstable vibrations.", "The values leave out spin–orbit coupling.", "The remaining notes are on the crystal's structure and ground state.", "r²SCAN puts Cu's and Ag's filled d levels too high, so such a compound's gap is typically 0.8 to 1.5 eV too narrow, and can close."], "values": {"bulk_modulus_GPa": 167, "shear_modulus_GPa": 38.9, "young_modulus_GPa": 108, "poisson_ratio": 0.39, "elastically_stable": true, "elastic_constants_GPa": {"C11": 211, "C12": 126, "C13": 147, "C22": 243, "C23": 151, "C33": 202, "C44": 53.5, "C55": 46.8, "C66": 27.0}, "density_g_per_cm3": 8.89, "hydrostatic_bulk_modulus_GPa": 166, "bulk_modulus_bounds_GPa": [166, 167], "shear_modulus_bounds_GPa": [37.0, 40.8], "universal_anisotropy_index": 0.53, "bulk_over_shear_modulus": 4.29, "young_moduli_along_x_y_z_GPa": [101, 127, 75.1], "linear_compressibilities_along_x_y_z_per_TPa": [2.35, 1.65, 2.01], "longitudinal_sound_speed_km_per_s": 4.96, "transverse_sound_speed_km_per_s": 2.09, "mean_sound_speed_km_per_s": 2.37, "debye_temperature_K": 303, "minimum_lattice_thermal_conductivity_W_per_m_K": 0.94}, "structure": {"cell": {"a": 6.247, "b": 6.327, "c": 8.885}, "sites": [["Ag", "4e", 0, 0.25, 0.6314], ["Pt", "4a", 0, 0, 0], ["Rh", "4c", 0.25, 0.25, 0.25], ["O", "8h", 0, 0.0425, 0.2275], ["O", "8i", 0.2063, 0.25, 0.02]], "relaxed_in": "r²SCAN", "starting_structure": "a calculated one from the Alexandria database"}, "ground_state": {"method": "r²SCAN", "program": "dft", "energy_above_hull_meV_per_atom": 41, "magnetic_order": "none"}, "run_times": {"this_property": ["r²SCAN relaxation in a fixed cell for the elastic constants, 7 runs (14 atoms, 5×5×5 k-mesh): from 5 s (1 step) to 32 s (4 steps) on 16 vCPUs, summing to 86 s."]}}